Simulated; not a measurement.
{"formula": "HgCd2Te2Se", "space_group": "Cmc2_1", "property": "point defect", "of": {"defect": "Te vacancy"}, "method": {"name": "HSE06 supercell at one k-point, with the atoms held where r²SCAN+rVV10 left them after a search in PBEsol, and corrected for its size", "program": "VASP 6.6.1, with our DFT code for the band gap and the permittivities, and pydefect 0.10.1 for the correction", "known_error": "Seven anion vacancies' levels were 0.5 eV from measured ones on average."}, "notes": ["Charges from +2 to 0 were calculated, in a supercell of 48 atoms whose images lie 10.8 Å apart. There, at one mean-value k-point, away from Γ, VASP relaxed eight defect structures with PBEsol, and then, with r²SCAN+rVV10, the best at each charge that the defect held. A relaxation stops, often at its first step in the second functional, once it is predicted to gain under 4 meV more in the first or 8 meV in the second, and that gain is counted. One that runs out of steps may have up to 50 meV left. The size correction (after Kumagai and Oba) uses a static permittivity of 12.6 to 13.7 by axis.", "Only the nearest neighbours are listed, so longer bonds may be left out.", "The remaining notes are on the crystal's structure and ground state.", "Without spin–orbit coupling, a narrow gap in r²SCAN+rVV10 of a compound of Sb, Te, Hg or Tl can be too wide as well as too narrow.", "With spin–orbit coupling a gap in r²SCAN+rVV10 is usually too narrow, so it needn't be nearer the real one than the gap without."], "caution": "Some of these results are doubtful; see the notes after them.", "structure": {"cell": {"a": 13.528, "b": 7.801, "c": 7.404}, "sites": [["Hg", "4a", 0, 0.1631, 0], ["Cd", "8b", 0.158, 0.3232, 0.4751], ["Te", "8b", 0.1656, 0.3336, 0.8561], ["Se", "4a", 0, 0.1575, 0.361]], "relaxed_in": "r²SCAN+rVV10", "starting_structure": "a calculated one from the Alexandria database"}, "values": {"host_band_gap_eV": 1.01, "stable_charges": [2, 0], "further_charges_may_be_stable": true, "transition_levels": [{"charges": "+2/0", "above_valence_band_eV": 0.72, "below_conduction_band_eV": 0.29}]}, "ground_state": {"method": "r²SCAN+rVV10", "program": "our DFT code", "energy_above_hull_meV_per_atom": 35, "magnetic_order": "none"}, "notes_on_the_results": {"notes": ["VASP then ran HSE06 on two of the defect's structures and on the perfect cell, with the atoms held. Those are the states that were stable in r²SCAN or might become so, and the hybrid hasn't tested any other charge. The valence-band top is the perfect cell's highest level, moved by r²SCAN's step from its k-point to the true top, and the gap of 1.0 eV is HSE06's by our DFT code. These values leave out spin–orbit coupling, which narrows the ground state's gap by 0.19 eV.", "As the Fermi level rises through the gap, the defect's charge goes from +2 to 0. (+2/0) lies 0.72 eV above the valence-band top and 0.29 eV below the conduction-band bottom. It takes more than one electron at once (negative U), and there the charge +1 lies 0.26 eV higher by a hydrogen-like estimate. No negative state was found to be stable in the gap.", "Counting from the valence-band top, the study from r²SCAN+rVV10's energies, in the same gap, has (+2/0) at 0.44 eV.", "At a charge of +2, its nearest Hg (at first 2.81 Å away) moves about 0.65 Å outwards, and its 3 nearest Cd (at first 2.82 Å away) move about 0.65 Å outwards. At a charge of 0, one Hg atom nearby moves 1.9 Å towards the site, and then has 1 Cd at 2.90 Å, 1 Te at 3.32 Å and 1 Se at 3.39 Å.", "No run was made at a negative charge, since the search stops where PBEsol shows no level of the defect's own for more electrons, so such a state isn't ruled out."]}, "run_times": {"this_property": ["Our DFT code, r²SCAN single point, 2 runs (12 atoms): 14 s (3×3×3 k-mesh) and 35 s (5×5×5 k-mesh) on 4 vCPUs (AMD EPYC).", "Our DFT code, r²SCAN single point with band energies (12 atoms, 72 k-points, bands at 76 k-points): 23 s on 16 vCPUs (AMD EPYC).", "Our DFT code, r²SCAN single point with band energies (12 atoms, 72 k-points, bands at 4 k-points): 23 s on 4 vCPUs (AMD EPYC).", "Our DFT code, HSE06 single point (12 atoms, 36 k-points): 2.3 min on 16 vCPUs (AMD EPYC).", "Our DFT code, r²SCAN single point with band energies (12 atoms, 60 k-points, bands at 4 k-points): 24 s on 4 vCPUs (AMD EPYC).", "Our DFT code, r²SCAN DFPT Γ-point phonons, permittivity and Born charges with their ground state (12 atoms, 5×5×5 k-mesh, further k-points of its own for the field's response): 3.7 min on 16 vCPUs (AMD EPYC).", "pydefect, finite-size charge corrections, 10 runs: 2 to 4 s each on 4 vCPUs, summing to 25 s.", "Its runs, timed or not, include those on the perfect crystal, and the semilocal search for the defect's structures."]}}